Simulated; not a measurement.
{"material": "amorphous SiO₂/largely crystalline HfO₂ with an oxide layer of 75% Ge and 25% Ca", "family": "dipole layers between amorphous silica and largely crystalline hafnia", "design": {"dopant": "Ge", "codopant": "Ca", "share": 25}, "added_cations_1e14_per_cm2": {"Ca": 1.81, "Ge": 5.44}, "method": "Learned potentials made this structure. NEP89 quenched the two films, and PET-MAD relaxed them, and then, with every mass set to 25 u, melted the middle of the stack at 5000 K, held it at 3200 K for 4.5 ps, cooled it to 1400 K in 9 ps and then to 100 K, and relaxed it. r²SCAN at 500 eV (PAW, Γ point, dipole correction) then relaxed it for up to 12 steps, towards 0.12 eV/Å. Atoms tagged 0 stayed where the potentials put them, and those tagged 2 moved as one body. The undoped stacks' and crystalline oxides' values were calculated beforehand in the DFT code, with the same PAW files. A threshold shift is the vacuum step of a blank, which is the same stack with a layer of HfO₂, less this stack's.", "check_against_measurements": "This method missed its check: for six elements, differences between mean shifts were 0.32 V off, where 0.25 was allowed and predicting no change gives 0.44. That supports a large change's direction, and not its size. The other quantities are unchecked. No measured shift was compared for Ca. No measured shift was compared for Ge.", "limits": "There is no silicon channel, gate metal or fixed charge, and the layer was put at the interface by hand. The potentials have no explicit long-range electrostatics. PET-MAD's energies favour large dipoles more than r²SCAN's do, so it probably exaggerates differences between layers. The slab's free faces can set its gap. The melt's height is fixed by an assumed volume for each oxide, which the added thickness mostly repeats.", "note": "This is one small glass. Its step scatters from glass to glass by 0.6 to 1.2 V, depending on the layer, so only the mean of many is a prediction. A state's shares are as the DFT code divides it among the atoms, and another division would give other shares.", "zero_of_the_shifts": "The blank only adds HfO₂ to HfO₂, which should shift nothing, yet its vacuum step lies 0.26 ± 0.05 V from that of the stack with no layer, for an unknown cause. So the zero of these shifts is unsure by about that much, and those from the blank were mostly more negative than the measured ones. This layer's mean shift is negative from the blank and positive from the stack with no layer, so the calculation doesn't show which way it moves a threshold.", "threshold_shift_of_all_cells_V": {"mean": -0.26, "standard_error": 0.087, "cells": 128, "mean_from_the_stack_with_no_layer": 0.005}, "r2SCAN": {"vacuum_step_hafnia_less_silica_eV": -1.118, "slab_gap_eV": 3.85, "highest_filled_state_shares": {"O": 0.95, "Si": 0.0, "Hf": 0.03, "Ge": 0.02, "Ca": 0.0}, "lowest_empty_state_shares": {"O": 0.6, "Si": 0.02, "Hf": 0.13, "Ge": 0.25, "Ca": 0.01}, "threshold_shift_V": -0.344, "largest_force_left_eV_per_angstrom": 0.065, "dopants": {"Ca": {"effective_coordination_number": 4.58, "oxygen_bond_angstrom": 2.336, "share_of_its_oxygens_on_Si": 0.78, "share_of_its_oxygens_on_Hf": 0.33}, "Ge": {"effective_coordination_number": 4.33, "oxygen_bond_angstrom": 1.787, "share_of_its_oxygens_on_Si": 0.21, "share_of_its_oxygens_on_Hf": 0.71}}, "Si_O_Si_bridges": 43, "oxygens_on_one_Si": 10, "O_O_bonds": 0}, "structure_from_the_learned_potentials": {"cell_angstrom": [10.5, 10.5, 29.0], "elements": "O Si O O O O O O O O O O O Si Si Si O O Si Si O O O O Si Si O Si Si O Si O Si O O O O Si O Si Si O O O Si O O O O O Si O O O O O O O Si O Si O Si O O Si Si Si Si O O O Hf O O Hf Hf O O O O O O O O O O O O Hf O O O Hf O Hf O O O O O O Hf O Hf O O Hf Hf Hf O O Hf O O O Hf Hf O O O O Hf O Hf Hf O Hf O Hf O Hf O O Hf Hf O O O Hf O O O Hf O O Ge O Ge Ge O Ge Ca O O O Ge Ca Ge O O O O O O O", "tags": "0110011100010000110011011111000110010011100000101001011000011110001100111112112222211121222111121121222111221121222211221121212211222112221112121111111111111111111111", "positions_angstrom": [[9.02, 7.674, 6.222], [8.27, 7.25, 14.78], [3.333, 6.789, 11.017], [6.569, 7.898, 8.831], [5.704, 0.952, 7.873], [4.864, 8.721, 11.833], [8.4, 5.635, 14.232], [2.637, 1.915, 9.608], [7.184, 9.766, 6.284], [5.627, 4.313, 5.656], [6.888, 3.154, 7.54], [0.502, 4.775, 14.618], [9.786, 10.264, 6.181], [10.114, 6.482, 6.56], [3.222, 9.884, 6.502], [6.782, 3.162, 5.912], [9.653, 7.556, 15.542], [10.06, 6.291, 12.532], [4.653, 4.762, 6.921], [9.652, 3.538, 6.196], [5.83, 6.287, 10.718], [10.39, 8.826, 11.798], [3.261, 10.345, 8.054], [5.888, 2.716, 9.906], [9.857, 5.094, 13.593], [2.275, 6.243, 9.916], [1.614, 10.12, 10.41], [10.178, 7.315, 11.289], [9.175, 4.836, 8.818], [6.327, 1.685, 5.421], [5.993, 0.391, 6.349], [7.614, 9.429, 10.91], [5.02, 10.181, 12.526], [0.166, 2.249, 6.055], [3.303, 5.57, 6.497], [0.85, 6.613, 10.49], [5.41, 5.811, 7.887], [2.508, 6.942, 6.914], [4.918, 0.796, 11.366], [5.283, 2.373, 11.376], [7.953, 8.531, 9.577], [2.224, 7.022, 8.506], [3.272, 8.268, 6.421], [9.987, 6.098, 8.152], [8.67, 9.215, 6.712], [1.891, 0.118, 5.88], [8.867, 7.375, 10.308], [4.352, 3.371, 7.758], [9.04, 0.144, 12.856], [10.084, 5.055, 5.749], [0.534, 0.724, 6.584], [9.653, 4.201, 10.229], [1.067, 7.062, 6.202], [3.971, 0.057, 13.692], [6.938, 7.364, 15.719], [8.748, 9.251, 8.334], [8.274, 3.358, 5.34], [9.363, 3.619, 7.779], [5.638, 2.512, 8.346], [3.914, 3.258, 11.484], [7.914, 9.532, 12.542], [5.018, 6.541, 13.232], [10.209, 3.137, 11.327], [4.597, 10.316, 5.781], [0.81, 0.624, 8.213], [6.348, 6.304, 9.087], [2.59, 3.255, 10.525], [4.735, 7.112, 11.72], [2.168, 0.381, 9.103], [7.698, 5.417, 9.082], [8.03, 8.12, 13.372], [2.55, 4.657, 9.67], [1.884, 3.913, 15.876], [5.335, 6.415, 17.603], [7.203, 8.776, 19.987], [1.937, 0.783, 23.227], [1.953, 10.102, 19.507], [0.011, 6.316, 19.539], [3.686, 7.182, 23.659], [3.686, 9.989, 23.6], [7.185, 9.991, 23.607], [7.188, 1.932, 23.658], [3.687, 4.739, 23.605], [5.408, 1.474, 18.332], [7.026, 6.172, 19.671], [1.222, 8.877, 17.769], [8.927, 4.786, 21.651], [1.347, 1.445, 18.965], [8.936, 7.507, 21.843], [8.936, 0.785, 23.23], [5.435, 10.034, 21.646], [6.992, 2.18, 16.116], [8.637, 6.195, 17.749], [5.398, 10.363, 19.566], [0.174, 9.256, 20.068], [1.937, 6.034, 23.232], [0.206, 3.676, 19.825], [3.502, 7.97, 16.628], [8.926, 10.034, 21.645], [9.234, 1.18, 18.435], [7.185, 4.742, 23.613], [5.436, 4.786, 21.65], [5.438, 0.784, 23.231], [6.34, 2.788, 12.514], [5.394, 4.932, 19.461], [3.588, 8.726, 19.764], [3.686, 1.93, 23.657], [0.188, 3.37, 22.131], [7.344, 2.28, 18.412], [1.708, 5.187, 19.267], [1.934, 4.781, 21.649], [7.141, 3.6, 20.022], [3.689, 8.619, 22.128], [1.938, 2.255, 21.84], [5.437, 7.507, 21.846], [1.934, 10.03, 21.644], [4.896, 6.332, 15.398], [8.857, 5.074, 19.492], [0.184, 9.989, 23.597], [0.188, 7.182, 23.657], [3.631, 0.787, 20.044], [8.93, 3.599, 18.125], [0.187, 8.619, 22.127], [3.289, 5.38, 15.503], [7.187, 3.375, 22.134], [8.843, 10.002, 19.547], [7.188, 7.183, 23.66], [3.688, 3.37, 22.131], [3.909, 3.556, 19.944], [10.332, 7.272, 17.426], [0.188, 1.93, 23.656], [8.935, 6.036, 23.235], [5.439, 2.257, 21.845], [8.794, 8.77, 17.959], [7.16, 7.556, 18.15], [5.438, 6.035, 23.235], [8.937, 2.258, 21.843], [0.186, 4.74, 23.602], [6.054, 3.942, 17.828], [3.428, 2.133, 18.453], [3.579, 6.185, 19.31], [1.937, 7.504, 21.842], [3.152, 0.097, 17.661], [7.186, 8.624, 22.131], [3.994, 2.777, 16.49], [1.216, 5.866, 17.359], [5.625, 3.282, 16.217], [1.297, 3.373, 11.5], [4.131, 7.646, 18.336], [2.442, 9.419, 16.612], [2.274, 3.765, 17.992], [2.394, 0.795, 14.095], [6.664, 4.959, 12.799], [5.497, 8.87, 18.134], [9.972, 1.578, 10.93], [2.37, 2.424, 14.584], [10.478, 2.498, 18.3], [7.845, 1.783, 13.942], [0.26, 0.066, 11.617], [9.43, 3.673, 12.744], [1.794, 9.983, 15.134], [6.542, 10.26, 13.164], [0.441, 2.659, 16.637], [5.866, 4.602, 15.065], [7.219, 0.79, 19.812], [1.255, 0.782, 12.818]]}, "structure_after_r2SCAN": {"cell_angstrom": [10.5, 10.5, 29.0], "elements": "O Si O O O O O O O O O O O Si Si Si O O Si Si O O O O Si Si O Si Si O Si O Si O O O O Si O Si Si O O O Si O O O O O Si O O O O O O O Si O Si O Si O O Si Si Si Si O O O Hf O O Hf Hf O O O O O O O O O O O O Hf O O O Hf O Hf O O O O O O Hf O Hf O O Hf Hf Hf O O Hf O O O Hf Hf O O O O Hf O Hf Hf O Hf O Hf O Hf O O Hf Hf O O O Hf O O O Hf O O Ge O Ge Ge O Ge Ca O O O Ge Ca Ge O O O O O O O", "tags": "0110011100010000110011011111000110010011100000101001011000011110001100111112112222211121222111121121222111221121222211221121212211222112221112121111111111111111111111", "positions_angstrom": [[9.02, 7.674, 6.222], [8.193, 7.133, 14.577], [3.279, 6.799, 10.982], [6.569, 7.898, 8.831], [5.704, 0.952, 7.873], [4.884, 8.705, 11.7], [8.276, 5.514, 14.053], [2.652, 1.895, 9.606], [7.184, 9.766, 6.284], [5.627, 4.313, 5.656], [6.888, 3.154, 7.54], [0.397, 4.707, 14.477], [9.786, 10.264, 6.181], [10.114, 6.482, 6.56], [3.222, 9.884, 6.502], [6.782, 3.162, 5.912], [9.61, 7.411, 15.271], [9.964, 6.204, 12.43], [4.653, 4.762, 6.921], [9.652, 3.538, 6.196], [5.782, 6.255, 10.665], [10.449, 8.733, 11.752], [3.261, 10.345, 8.054], [5.892, 2.733, 9.899], [9.752, 4.995, 13.458], [2.251, 6.204, 9.889], [1.599, 10.06, 10.355], [10.157, 7.252, 11.23], [9.175, 4.836, 8.818], [6.327, 1.685, 5.421], [5.993, 0.391, 6.349], [7.596, 9.451, 10.834], [5.02, 10.146, 12.426], [0.166, 2.249, 6.055], [3.303, 5.57, 6.497], [0.806, 6.494, 10.445], [5.41, 5.811, 7.887], [2.508, 6.942, 6.914], [4.889, 0.756, 11.266], [5.263, 2.325, 11.34], [7.945, 8.527, 9.547], [2.224, 7.022, 8.506], [3.272, 8.268, 6.421], [9.987, 6.098, 8.152], [8.67, 9.215, 6.712], [1.891, 0.118, 5.88], [8.847, 7.368, 10.262], [4.352, 3.371, 7.758], [9.053, 0.037, 12.758], [10.084, 5.055, 5.749], [0.534, 0.724, 6.584], [9.631, 4.166, 10.204], [1.067, 7.062, 6.202], [3.947, -0.028, 13.578], [6.868, 7.252, 15.516], [8.748, 9.251, 8.334], [8.274, 3.358, 5.34], [9.363, 3.619, 7.779], [5.638, 2.512, 8.346], [3.912, 3.238, 11.472], [7.873, 9.483, 12.458], [4.975, 6.522, 13.111], [10.189, 3.052, 11.244], [4.597, 10.316, 5.781], [0.81, 0.624, 8.213], [6.348, 6.304, 9.087], [2.586, 3.237, 10.513], [4.698, 7.112, 11.628], [2.168, 0.381, 9.103], [7.698, 5.417, 9.082], [7.947, 8.028, 13.196], [2.573, 4.63, 9.645], [1.811, 3.785, 15.607], [5.219, 6.194, 17.315], [7.11, 8.56, 19.609], [1.828, 0.555, 22.835], [1.842, 9.907, 19.14], [-0.095, 6.094, 19.213], [3.577, 6.954, 23.267], [3.577, 9.761, 23.208], [7.076, 9.763, 23.216], [7.079, 1.704, 23.266], [3.578, 4.512, 23.213], [5.301, 1.273, 17.972], [6.939, 5.949, 19.319], [1.156, 8.681, 17.415], [8.818, 4.558, 21.259], [1.245, 1.23, 18.566], [8.826, 7.28, 21.452], [8.827, 0.558, 22.838], [5.326, 9.806, 21.254], [6.886, 2.014, 15.807], [8.561, 5.985, 17.398], [5.284, 10.164, 19.185], [0.067, 9.028, 19.671], [1.828, 5.806, 22.84], [0.085, 3.446, 19.445], [3.427, 7.772, 16.296], [8.816, 9.807, 21.254], [9.135, 0.964, 18.052], [7.075, 4.514, 23.221], [5.326, 4.558, 21.259], [5.329, 0.557, 22.839], [6.326, 2.686, 12.477], [5.297, 4.737, 19.108], [3.478, 8.528, 19.409], [3.577, 1.702, 23.266], [0.078, 3.143, 21.74], [7.24, 2.064, 18.04], [1.609, 4.975, 18.964], [1.825, 4.554, 21.257], [7.054, 3.378, 19.643], [3.579, 8.392, 21.737], [1.828, 2.027, 21.448], [5.328, 7.279, 21.454], [1.825, 9.803, 21.252], [4.77, 6.215, 15.172], [8.744, 4.837, 19.108], [0.075, 9.762, 23.205], [0.078, 6.954, 23.266], [3.521, 0.583, 19.688], [8.828, 3.383, 17.72], [0.078, 8.391, 21.736], [3.195, 5.23, 15.178], [7.078, 3.148, 21.743], [8.74, 9.798, 19.168], [7.079, 6.956, 23.268], [3.578, 3.143, 21.739], [3.807, 3.352, 19.572], [10.262, 7.078, 17.153], [0.079, 1.703, 23.265], [8.826, 5.808, 22.843], [5.33, 2.03, 21.454], [8.7, 8.564, 17.598], [7.079, 7.347, 17.802], [5.329, 5.807, 22.844], [8.828, 2.031, 21.452], [0.076, 4.512, 23.211], [5.971, 3.754, 17.494], [3.325, 1.933, 18.11], [3.469, 5.991, 19.004], [1.828, 7.277, 21.45], [3.102, -0.114, 17.311], [7.077, 8.397, 21.74], [3.903, 2.627, 16.192], [1.181, 5.711, 17.065], [5.525, 3.126, 15.888], [1.265, 3.341, 11.438], [4.028, 7.442, 18.023], [2.373, 9.222, 16.265], [2.141, 3.557, 17.676], [2.359, 0.721, 13.898], [6.555, 4.87, 12.64], [5.394, 8.65, 17.784], [9.938, 1.51, 10.816], [2.36, 2.378, 14.269], [10.375, 2.284, 17.901], [7.961, 1.75, 13.814], [0.207, -0.017, 11.524], [9.378, 3.548, 12.647], [1.7, 9.856, 14.83], [6.526, 10.225, 13.084], [0.353, 2.44, 16.242], [5.767, 4.49, 14.807], [7.113, 0.566, 19.424], [1.202, 0.795, 12.648]]}, "run_times": ["melt and quench of 2 cells with the learned potential PET-MAD, 64 runs (166 atoms): 2,285 to 4,811 s each on 4 vCPUs (AMD EPYC, Intel Xeon).", "r²SCAN relaxation, 128 runs (166 atoms): 95 to 694 s each on 16 vCPUs (AMD EPYC, Intel Xeon).", "HSE06 single point, 4 runs (166 atoms): 393 to 558 s each on 16 vCPUs (AMD EPYC)."]}